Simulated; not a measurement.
{"formula": "RhAl2", "space_group": "I4/mmm", "property": "Bader charges", "method": {"name": "r²SCAN, with Bader's analysis of the density", "program": "our DFT code", "known_error": "In our tests on over 100 crystals, our DFT code's and VASP's mean charges of an element differed by 0.01 e in the median, and by about 0.3 e at most, in perchlorates, where our DFT code's match a calculation with all the electrons."}, "notes": ["A Bader charge is not an oxidation state: in a salt it's usually smaller, and in an alloy it also counts how the atoms share the space.", "Our own script averages the atoms' charges, and gives any maximum of the density on a bond between two like atoms of a non-metal or metalloid to those atoms.", "Electrons between the atoms, as in an electride, count as an atom's unless the density has a maximum there."], "caution": "The crystal's structure or ground state is in some doubt; see the notes after the results.", "values": {"mean_charges_e": {"Rh": -2.98, "Al": 1.49}, "mean_basin_volumes_Å3": {"Rh": 26.1, "Al": 7.9}}, "structure": {"cell": {"a": 3.174, "c": 8.311}, "sites": [["Rh", "2a", 0, 0, 0], ["Al", "4e", 0, 0, 0.3404]], "relaxed_in": "r²SCAN", "starting_structure": "a calculated one from the Alexandria database"}, "ground_state": {"method": "r²SCAN", "program": "our DFT code", "energy_above_hull_meV_per_atom": 43, "magnetic_order": "none"}, "notes_on_the_results": {"notes": ["The remaining notes are on the crystal's structure and ground state.", "Another structure of this formula, one from Alexandria in space group Fd-3m, lies 10 meV per atom below the crystal."]}, "run_times": {"this_property": ["Our DFT code, r²SCAN single point with Bader charges (3 atoms, 5,400 k-points): 11 s on 4 vCPUs (AMD EPYC)."]}}